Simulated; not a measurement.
{"formula": "Mn2Rh3Ga", "space_group": "Cmmm", "property": "altermagnetism and spin splitting", "method": {"name": "r²SCAN", "program": "dft", "known_error": "Its classing of a given order agreed with a second analysis for all 137 antiferromagnets in our tests, so it is as sure as the calculated order and structure."}, "notes": ["The remaining notes are on the crystal's structure and ground state.", "r²SCAN can give a metal moments that are too large, or that the real one lacks, and can choose the wrong order.", "r²SCAN's large moments on Mn made several metals' volumes over 5% too large in our tests."], "values": {"is_altermagnet": false, "largest_spin_moment_within_a_sphere_μB": 3.92}, "structure": {"cell": {"a": 4.24, "b": 12.771, "c": 6.127}, "sites": [["Mn", "2a", 0, 0, 0], ["Mn", "2d", 0, 0, 0.5], ["Mn", "4i", 0, 0.3323, 0], ["Rh", "4l", 0, 0.5, 0.2507], ["Rh", "8n", 0, 0.1694, 0.2591], ["Ga", "4j", 0, 0.3393, 0.5]], "relaxed_in": "r²SCAN", "starting_structure": "a calculated one from the Alexandria database"}, "ground_state": {"method": "r²SCAN", "program": "dft", "energy_above_hull_meV_per_atom": 6, "magnetic_order": "antiferromagnetic"}, "notes_on_the_results": {"notes": ["In the calculated order, spins are opposed in all of the Mn3–Mn3 pairs at 2.99 Å and in none of the Mn1–Mn3 pairs at 3.01 Å. An element's sites are numbered as they come in the structure. The real crystal's pattern can be another.", "It isn't an altermagnet, since a translation takes one spin's atoms to the other's, which makes the two spins' bands the same at every k-point. None of the orders that were searched is one."]}}